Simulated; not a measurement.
{"formula": "Rb2YScSe4", "space_group": "P2/m", "property": "band gap", "method": {"name": "HSE06, without phonons or spin–orbit coupling, but for the values that name the coupling", "program": "dft", "known_error": "In our tests on 150 semiconductors to which it gave 1 to 4 eV, HSE06 missed the measured gap by 0.3 eV on average, and was up to about 1 eV too narrow in ionic ones."}, "notes": ["The change that spin–orbit coupling makes to the gap is from HSE06 made self-consistent with it.", "In our tests on 16 gaps under 4 eV, HSE06 with the coupling was 0.2 eV narrower than measured on average, and it can be 1 eV narrower in an ionic crystal.", "Coordinates of k are in the reciprocal axes of the conventional cell."], "structure": {"cell": {"a": 7.102, "b": 4.102, "c": 8.219, "beta": 106.72}, "sites": [["Rb", "1a", 0, 0, 0], ["Rb", "1e", 0.5, 0.5, 0], ["Y", "1f", 0, 0.5, 0.5], ["Sc", "1g", 0.5, 0, 0.5], ["Se", "2m", 0.2426, 0, 0.6951], ["Se", "2n", 0.2804, 0.5, 0.3098]], "relaxed_in": "r²SCAN+rVV10", "starting_structure": "a calculated one from the Alexandria database"}, "values": {"band_gap_eV": 2.47, "gap_type": "indirect, but nearly direct", "valence_top_at": "Γ", "conduction_bottom_at": "zone-boundary point k = (0.5, 0.5, −0.5)", "least_direct_gap_eV": 2.49, "least_direct_gap_at": "Γ", "band_gap_with_spin_orbit_eV": 2.33, "least_direct_gap_with_spin_orbit_eV": 2.34}, "ground_state": {"method": "r²SCAN+rVV10", "program": "dft", "energy_above_hull_meV_per_atom": 10, "band_gap_eV": 1.91, "magnetic_order": "none"}, "run_times": {"this_property": ["HSE06 single point with band energies, 2 runs (8 atoms): 8 s (30 k-points, bands at 4 k-points) and 13 s (50 k-points, bands at 5 k-points) on 16 vCPUs (AMD EPYC).", "r²SCAN+SOC single point with band energies (8 atoms, 32 k-points, with a search for the band edges over many further k-points): 12 s on 16 vCPUs (Intel Xeon).", "HSE06+SOC single point with band energies (8 atoms, 30 k-points, bands at 1 k-point): 76 s on 16 vCPUs (Intel Xeon).", "r²SCAN single point, 2 runs (8 atoms): 6 s (36 k-points) and 29 s (168 k-points) on 4 vCPUs (Intel Xeon).", "r²SCAN single point with band energies, 2 runs (8 atoms, 36 k-points): 7 s (bands at 31 k-points) and 12 s (bands at 108 k-points) on 4 vCPUs (Intel Xeon).", "Together these used 33 vCPU-minutes."]}}